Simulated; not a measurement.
{"formula": "C9H7IN2O", "space_group": "P-1", "property": "orbital make-up of the electronic states", "method": {"name": "r²SCAN+rVV10, with Löwdin's projections of the states", "program": "our DFT code", "known_error": "In our tests on 61 crystals, our DFT code and VASP agreed within 0.05 eV on a centre and 1 point on a share nine times in ten, but another choice of orbitals often changes a share by 10 to 60% of itself, and typically moves a centre by 0.1 eV, or by 0.3 for an early metal's d and 0.7 for a metal's p."}, "notes": ["Our DFT code projects the states on free atoms' orbitals, made orthogonal by Löwdin's method, and our own script averages over energy, so counts and shares are approximate.", "A shell's centre is the mean energy of the middle 80% of its filled states, over all its element's atoms, and its marks are the means around their 10% and 90% points. Its count includes its share of the bonds, so a formally empty shell has one too.", "What a shell has below the lowest energy that is counted, as in the 2s bands of N, O and F, is left out, so its count can be short.", "Energies are from the valence-band top, and states are counted down to −12 eV. A shell may have gaps between its marks, so its centre is a mean and needn't be a level. Weight in a distant band can pull a mark far out, and the centre too.", "The shares of the highest filled and the lowest empty state are means over any states that are degenerate with them. Those within 0.3 eV can differ, since a flatter band nearby can outweigh that state.", "The rest of the states lies in shells that aren't named, such as most elements' outer s, or in no orbital, as between the atoms.", "These states are calculated without spin–orbit coupling, which would split I 5p.", "The remaining notes are on the crystal's structure and ground state.", "In a crystal of molecules, the gap in r²SCAN+rVV10 was typically 35 to 45% narrower than by G₀W₀ in our tests."], "structure": {"cell": {"a": 4.622, "b": 9.067, "c": 11.513, "alpha": 106.98, "beta": 97.41, "gamma": 91.84}, "sites": [["C", "2i", 0.0195, 0.363, 0.2956], ["C", "2i", 0.0244, 0.2518, 0.0742], ["C", "2i", 0.0311, 0.1757, 0.8505], ["C", "2i", 0.0826, 0.6438, 0.8261], ["C", "2i", 0.1447, 0.8162, 0.2662], ["C", "2i", 0.2347, 0.1545, 0.1014], ["C", "2i", 0.2298, 0.2661, 0.3183], ["C", "2i", 0.2957, 0.5418, 0.8464], ["C", "2i", 0.3371, 0.1622, 0.2216], ["H", "2i", 0.0694, 0.5558, 0.6308], ["H", "2i", 0.0717, 0.9005, 0.3433], ["H", "2i", 0.1085, 0.7007, 0.2756], ["H", "2i", 0.2647, 0.6942, 0.0579], ["H", "2i", 0.3191, 0.0731, 0.0274], ["H", "2i", 0.3782, 0.8369, 0.2654], ["H", "2i", 0.5022, 0.0857, 0.238], ["O", "2i", 0.2594, 0.1111, 0.8519], ["N", "2i", 0.0842, 0.752, 0.0448], ["N", "2i", 0.4685, 0.4574, 0.8623], ["I", "2i", 0.392, 0.2722, 0.4984]], "relaxed_in": "r²SCAN+rVV10", "starting_structure": "a measured one from the Crystallography Open Database"}, "values": {"filled_shells": {"C 2p": {"electrons_per_atom": 2.7, "centre_eV": -5.08, "lower_mark_eV": -9.5, "upper_mark_eV": -1.5}, "H 1s": {"electrons_per_atom": 0.6, "centre_eV": -5.73, "lower_mark_eV": -9.8, "upper_mark_eV": -3.5}, "O 2p": {"electrons_per_atom": 4.6, "centre_eV": -3.14, "lower_mark_eV": -6.7, "upper_mark_eV": -0.6}, "N 2p": {"electrons_per_atom": 3.6, "centre_eV": -4.6, "lower_mark_eV": -9.5, "upper_mark_eV": -1.3}, "I 5p": {"electrons_per_atom": 4.9, "centre_eV": -1.63, "lower_mark_eV": -4.3, "upper_mark_eV": -0.4}}, "shares_within_0.3_eV_of_the_valence_band_top_percent": {"C 2p": 45, "I 5p": 29, "N 2p": 18, "O 2p": 7, "the rest": 1}, "shares_within_0.3_eV_of_the_conduction_band_bottom_percent": {"C 2p": 77, "N 2p": 15, "O 2p": 2, "H 1s": 1, "I 5p": 1, "the rest": 5}, "shares_of_the_highest_filled_state_percent": {"C 2p": 49, "N 2p": 24, "I 5p": 20, "O 2p": 6, "the rest": 1}, "shares_of_the_lowest_empty_state_percent": {"C 2p": 78, "N 2p": 16, "H 1s": 1, "the rest": 6}}, "ground_state": {"method": "r²SCAN+rVV10", "program": "our DFT code", "energy_above_hull_meV_per_atom": 289, "magnetic_order": "none"}, "run_times": {"this_property": ["Our DFT code, r²SCAN+rVV10 single point with density of states (40 atoms, 54 k-points, 420-point k-mesh for the density of states): 1.9 min on 16 vCPUs (AMD EPYC)."]}}